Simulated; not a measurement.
{"formula": "AuI3", "space_group": "P-1", "property": "refractive index and optical absorption", "method": {"name": "r²SCAN+rVV10 by independent particles, moved to HSE06's gap, without excitons, local fields, phonons or spin–orbit coupling", "program": "dft", "known_error": "In our tests on three crystals of molecules or rare-gas atoms the refractive index was 6 to 9% too high, partly because their relaxed cells are denser than the measured ones."}, "notes": ["If p, d or f levels of Au and I form a band edge, spin–orbit coupling mixes them, which can shrink the spread between polarisations.", "The onsets rest on HSE06's gap, which is too narrow in such crystals, and leave out excitons, which lower a real edge and so take back much of that error, or reverse it. In our two tests, that gap lay 0.3 and 0.4 eV above the measured edge of absorption.", "Coordinates of k are in the reciprocal axes of the conventional cell.", "The remaining notes are on the crystal's structure and ground state.", "Another structure of this formula may hold other molecules, as an isomer does, and then isn't a form of the same compound."], "caution": "The crystal's structure or ground state is in some doubt; see the notes after the results.", "values": {"refractive_index_at_long_wavelengths": 3.42, "electronic_permittivity": 12.8, "refractive_index_at_589_nm": 2.43, "refractive_index_at_589_nm_by_polarisation": {"at 36° from c": 2.38, "at 50° from a": 2.03, "at 35° from b": 2.83}, "birefringence_at_long_wavelengths": 2.491, "birefringence_at_589_nm": 0.797, "abbe_number": null, "onset_of_direct_absorption_at_1_per_μm_eV": 1.03, "onset_above_band_gap_eV": 0.33, "onset_of_direct_absorption_at_10_per_μm_eV": 1.08, "direct_absorption_at_589_nm_per_μm": 35, "efficiency_of_an_ideal_solar_cell_0.5_μm_thick_by_direct_absorption_percent": 18.0}, "structure": {"cell": {"a": 6.818, "b": 6.986, "c": 7.061, "alpha": 69.49, "beta": 79.16, "gamma": 73.05}, "sites": [["Au", "2i", 0.0092, 0.1636, 0.1722], ["I", "2i", 0.2368, 0.5138, 0.7247], ["I", "2i", 0.2508, 0.8275, 0.0764], ["I", "2i", 0.2832, 0.1475, 0.4008]], "relaxed_in": "r²SCAN+rVV10", "starting_structure": "a calculated one from the Open Quantum Materials Database"}, "ground_state": {"method": "r²SCAN+rVV10", "program": "dft", "energy_above_hull_meV_per_atom": 7, "magnetic_order": "none"}, "notes_on_the_results": {"notes": ["Every transition is moved up by 0.37 eV, which makes the least direct gap 1.03 eV, as in HSE06. The band gap in HSE06 is 0.70 eV, and without phonons nothing is absorbed between the two.", "The transition across r²SCAN+rVV10's least direct gap, at the zone-boundary point k = (0.5, 0, 0), is allowed: its Kane energy 2|p|²/m is 1.57 eV, as a mean over polarisations.", "Some polarisation reaches 1 per μm at 1.03 eV, and at 1.22 eV all of them do, a spread of 0.19 eV. The first polarisation lies at 33° from a and the last at 58° from a, 90° apart.", "Up to 8 eV, the mean ε₂, smoothed by 0.1 eV, has 5 peaks, of which the lowest in energy and the most prominent are 22 at 1.2 eV, 5.7 at 3.2 eV, 3.0 at 4.2 eV and 7.0 at 6.1 eV.", "Light of 589 nm lies above the direct gap, so the index there is the real part of a complex one, which we haven't tested and which can change fast with the wavelength. The mean index doesn't rise from 656 nm to 486, where it is 2.75 and 1.94, so it has no Abbe number.", "The mean indices, the absorption, its onsets and the efficiency are from n and k averaged over the three principal polarisations, whose permittivities are the eigenvalues of the complex tensor. The electronic permittivity is the mean of those eigenvalues in the static limit, and so needn't be the mean index squared. At 589 nm the three polarisations have indices of 1.97, 2.58 and 2.76, and coefficients 4πk/λ of 3.7, 56 and 47 per μm. The principal polarisations aren't all linear here, so their indices differ from those of linear ones, which give the birefringence. The onsets that are given for single polarisations are for linear ones, which needn't be these. Where the polarisations differ much, a real film or powder can be far from their mean, depending on its grains' size and orientation. Strong transitions at lower photon energies push at least one polarisation's ε₁ near or below zero there. Local fields and those transitions' lifetimes would move and weaken that resonance, so the values at this wavelength are only rough.", "Sunlight (AM1.5G) offers 60.6 mA/cm² above the band gap of 0.70 eV, of which a film 500 nm thick on a mirror, with no reflection at its front, absorbs 46.5 by direct transitions. With only the radiative loss of a perfect absorber with that gap, a film's efficiency would be 18.0%.", "The remaining notes are on the crystal's structure and ground state.", "The crystal lies 7 meV per atom above another structure of this formula, one built by analogy with a form of AuBr₃, in space group P2_1/c.", "In r²SCAN+rVV10, a gap as narrow as this crystal's is often half the real one, or less."]}, "run_times": {"this_property": ["HSE06 single point with band energies, 2 runs (8 atoms, 60 k-points): 22 s (bands at 1 k-point) and 34 s (bands at 13 k-points) on 32 vCPUs (Intel Xeon).", "r²SCAN+rVV10 single point with independent-particle optics (8 atoms, 5×5×5 k-mesh, 121 bands, k·p interpolation between the k-points): 81 s on 16 vCPUs (Intel Xeon).", "r²SCAN+rVV10 single point with independent-particle optics (8 atoms, 5×5×5 k-mesh, 1 k-point for the optics, 15 empty bands): 40 s on 16 vCPUs (Intel Xeon).", "Together these used 62 vCPU-minutes."]}}